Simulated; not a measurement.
{"formula": "Hg3CdS4", "space_group": "Pmn2_1", "property": "infrared spectrum", "method": {"name": "r²SCAN+rVV10, from the harmonic vibrations at Γ and the Born charges, with the response to a field in r²SCAN", "program": "dft", "known_error": "In our tests of r²SCAN on 200 measured infrared and Raman lines of 41 crystals, half of the frequencies were within 1.6% and nine in ten within 7%, soft ones worst, but no intensity was compared with a measurement."}, "notes": ["By symmetry, the optical modes are 10A2, seen in Raman spectra alone; and 13A1 + 9B1 + 13B2, seen in both Raman and infrared spectra.", "Only a few kinds of bond are examined in naming a mode's motion, so it may also stretch others.", "The lines are at their harmonic, transverse frequencies. Stability away from Γ wasn't calculated. Intensities are areas, averaged over directions and for a mole of the formula as it's written. A relative one has the largest as 100, and is null where symmetry forbids the line. Brackets give the direction of the field that is absorbed. Only the main shares of the kinetic energy are given.", "The values leave out spin–orbit coupling."], "caution": "Some of these results are doubtful; see the notes after them.", "structure": {"cell": {"a": 8.323, "b": 7.209, "c": 6.791}, "sites": [["Hg", "2a", 0, 0.1672, 0], ["Hg", "4b", 0.2497, 0.3333, 0.4999], ["Cd", "2a", 0, 0.8327, 0.4997], ["S", "2a", 0, 0.1641, 0.6231], ["S", "2a", 0, 0.8332, 0.1262], ["S", "4b", 0.2486, 0.6673, 0.6229]], "relaxed_in": "r²SCAN+rVV10", "starting_structure": "a calculated one from the Alexandria database"}, "values": {"infrared_active_lines": 35, "strongest_line_cm-1": null}, "ground_state": {"method": "r²SCAN+rVV10", "program": "dft", "energy_above_hull_meV_per_atom": 36, "magnetic_order": "none"}, "notes_on_the_results": {"notes": ["In r²SCAN+rVV10 the least direct gap is only 0.27 eV, under our limit of 0.3 eV, below which the response to a field may not be converged. So the spectrum's numbers are only as calculated, and none but the number of lines counts as a value.", "The second strongest line, at 192 cm⁻¹, is 94% as strong as the strongest, so a small error could make them change places.", "The Born charges, as means over directions and each element's atoms, are 2.72 for Hg, 2.29 for Cd and −2.61 for S.", "The lowest frequency is too near zero to tell whether the crystal would distort, since for such a vibration a real one under 20 cm⁻¹ can't be told from an imaginary one.", "The remaining notes are on the crystal's structure and ground state.", "In r²SCAN+rVV10, a gap as narrow as this crystal's is often half the real one, or less."]}, "run_times": {"this_property": ["r²SCAN+rVV10 finite-difference Γ-point phonons with their ground state (16 atoms, 96 k-points): 5.2 min on 16 vCPUs (AMD EPYC).", "r²SCAN DFPT permittivity and Born charges with their ground state (16 atoms, 96 k-points, further k-points of its own for the field's response): 3.8 min on 16 vCPUs (AMD EPYC).", "Together these used 2.4 vCPU-hours."]}}